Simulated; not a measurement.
{"formula": "Pd6Au5Bi", "space_group": "Immm", "property": "relaxed structure and formation energy", "method": {"name": "r²SCAN", "program": "our DFT code", "known_error": "On alloys and other crystals with few anions or none in our tests, it missed measured formation enthalpies by 0.05 eV per atom and volumes by 1.5% on average. Its competing phases and elements may have used any of our builds. Put on one zero, their energies agreed within 0.13 meV per atom in nine of ten, but about one magnetic run in fifty ended in another state."}, "notes": ["A learned potential took the relaxation's first steps, and DFT finished it. No distortion of lower symmetry was looked for, except any that an order of spins or orbitals brings, so the crystal may be unstable against one.", "The values with spin–orbit coupling rest on a further run, with no atom moved. All the others leave it out. In our tests on six compounds, our DFT code and VASP differed by 0.01 eV per atom on average in the coupling's effect on the formation energy.", "The hull is built from a list of measured and predicted phases of these elements, in the same method. Most of those were relaxed by a learned potential and then loosely by DFT, which in a few left the potential's cell as it was.", "In our tests the cohesive energies of 22 transition metals missed by 0.4 eV per atom on average, and a compound carries its elements' errors in proportion.", "Without spin–orbit coupling, which lowers free atoms of Tl, Pb, Bi and Po, the cohesive energy is too high.", "The states at the Fermi level are averaged over about 0.1 eV.", "A label such as Pd1 counts that element's sites, in the structure's order.", "The formation energy is relative to fcc Pd (ferromagnetic in r²SCAN, unlike the real metal; the moments lower that metal by about 10 meV per Pd atom), fcc Au and rhombohedral Bi.", "Our list of phases has no other structure of this formula, so none was compared."], "structure": {"cell": {"a": 4.261, "b": 7.467, "c": 12.658}, "sites": [["Pd", "4g", 0, 0.2532, 0], ["Pd", "8l", 0, 0.2464, 0.3353], ["Au", "2b", 0, 0.5, 0.5], ["Au", "4i", 0, 0, 0.1645], ["Au", "4j", 0.5, 0, 0.3219], ["Bi", "2c", 0.5, 0.5, 0]], "relaxed_in": "r²SCAN", "before_relaxation": {"source": "a calculated one from the Alexandria database", "space_group": "Immm", "cell": {"a": 4.294, "b": 7.574, "c": 12.735}, "sites": [["Pd", "4g", 0, 0.2535, 0], ["Pd", "8l", 0, 0.2464, 0.335], ["Au", "2b", 0, 0.5, 0.5], ["Au", "4i", 0, 0, 0.1643], ["Au", "4j", 0.5, 0, 0.3225], ["Bi", "2c", 0.5, 0.5, 0]]}}, "values": {"formation_energy_eV_per_atom": -0.158, "energy_above_hull_meV_per_atom": 0, "cohesive_energy_eV_per_atom": 3.82, "band_gap_eV": 0.0, "states_at_fermi_level_per_eV_per_atom": 0.3, "unenhanced_sommerfeld_coefficient_mJ_per_K2_per_mol_of_atoms": 0.71, "density_g_per_cm3": 15.11, "volume_Å3_per_atom": 16.78, "magnetic_order": "none", "formation_energy_with_spin_orbit_eV_per_atom": -0.141, "band_gap_with_spin_orbit_eV": 0.0, "states_at_fermi_level_with_spin_orbit_per_eV_per_atom": 0.31, "dimensions_of_bonding": 3, "is_polar": false, "nearest_neighbours_Å": {"Pd–Au": 2.75, "Pd–Bi": 2.78}, "neighbours": {"Pd1": "6 Au (2 at 2.81, 2 at 2.85 and 2 at 2.91 Å), 2 Bi at 2.82 Å and 4 Pd at 2.98 Å [cuboctahedron]", "Pd2": "7 Au at 2.75 to 2.85 Å, 1 Bi at 2.78 Å and 4 Pd (2 at 2.98 and 2 at 3.03 Å) [cuboctahedron]", "Au1": "8 Pd (4 at 2.82 and 4 at 2.85 Å) and 4 Au at 2.98 Å [cuboctahedron]", "Au2": "8 Pd (2 at 2.81, 2 at 2.84 and 4 at 2.85 Å) and 4 Au (2 at 2.92 and 2 at 2.98 Å) [cuboctahedron]", "Au3": "8 Pd (2 at 2.75, 4 at 2.82 and 2 at 2.91 Å), 2 Au at 2.92 Å and 2 Bi at 3.10 Å [cuboctahedron]", "Bi": "8 Pd (4 at 2.78 and 4 at 2.82 Å) and 4 Au at 3.10 Å [cuboctahedron]"}, "lowest_mixture_of_other_formulas": [{"formula": "Pd5Au2Bi", "space_group": "I4/mmm", "share_of_atoms": 0.619, "formation_energy_eV_per_atom": -0.19, "structure_is_from": "Alexandria"}, {"formula": "Pd3Au8", "space_group": "C2/m", "share_of_atoms": 0.36, "formation_energy_eV_per_atom": -0.099, "structure_is_from": "Alexandria"}, {"formula": "Pd5Bi2", "space_group": "C2/m", "share_of_atoms": 0.021, "formation_energy_eV_per_atom": -0.256, "structure_is_from": "the Materials Project"}], "energy_above_that_mixture_meV_per_atom": 0}, "notes_on_the_results": {"notes": ["The relaxed crystal is itself among the listed phases, one from Alexandria.", "No lower state came from starting with parallel spins."]}, "run_times": {"relaxation_and_ground_state": ["The learned potential PET-MAD, first guess at the structure, which DFT may not use (12 atoms): 15 s on 4 vCPUs (AMD EPYC).", "Our DFT code, r²SCAN single point, 5 runs (12 atoms): from 10 s (192 k-points, light settings) to 46 s (192 k-points, spin-polarised, light settings) on 4 vCPUs, summing to 2.5 min.", "Our DFT code, r²SCAN relaxation (12 atoms, 225 k-points, 7 steps): 48 s on 4 vCPUs (AMD EPYC).", "Our DFT code, r²SCAN single point with band energies (12 atoms, 240 k-points, bands at 193 k-points): 68 s on 4 vCPUs (AMD EPYC).", "Our DFT code, r²SCAN single point with density of states (12 atoms, 135 k-points, 1,080-point k-mesh for the density of states): 39 s on 4 vCPUs (Intel Xeon 6975P-C).", "Our DFT code, r²SCAN+SOC single point with density of states (12 atoms, 135 k-points, 1,080-point k-mesh for the density of states): 5 s on one H100 GPU.", "Together these used 21 vCPU-minutes and 5 s of an H100."]}}